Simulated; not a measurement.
{"formula": "SrMgCr(PO4)2", "space_group": "P-1", "property": "refractive index and optical absorption", "method": {"name": "r²SCAN+U by independent particles, moved to HSE06's gap, without excitons, local fields, phonons or spin–orbit coupling", "program": "dft", "known_error": "We have no test on magnets, and in our tests on 54 other crystals with direct gaps over 1.2 eV, it missed the refractive index measured below the gap by 3% on average."}, "notes": ["In a magnet one shift for all transitions is crude, and those within an ion's own shell, which colour many such crystals, are missing.", "The onsets share the error of HSE06's gap. In our tests on 44 magnetic insulators of 3d metals, HSE06 missed the measured gap, mostly an edge of absorption, by 0.7 eV on average, and was usually too wide.", "Coordinates of k are in the reciprocal axes of the conventional cell.", "The remaining notes are on the crystal's structure and ground state.", "In our tests on oxides, the gap in r²SCAN with a U missed measured ones by 0.5 eV on average, and was about as often too wide as too narrow.", "r²SCAN+U can choose the wrong magnetic order, or give one to a crystal that really has none."], "caution": "Some of these results are doubtful; see the notes after them.", "structure": {"cell": {"a": 5.649, "b": 6.592, "c": 9.251, "alpha": 109.32, "beta": 102.17, "gamma": 98.69}, "sites": [["Sr", "2i", 0.2341, 0.2033, 0.4415], ["Mg", "2i", 0.5052, 0.4187, 0.1485], ["Cr", "2i", 0.1392, 0.8537, 0.0441], ["P", "2i", 0.1165, 0.5781, 0.2614], ["P", "2i", 0.3402, 0.0246, 0.7951], ["O", "2i", 0.121, 0.9311, 0.8486], ["O", "2i", 0.1303, 0.411, 0.0997], ["O", "2i", 0.1352, 0.4777, 0.7043], ["O", "2i", 0.1593, 0.8086, 0.2539], ["O", "2i", 0.2488, 0.9895, 0.6208], ["O", "2i", 0.3407, 0.5581, 0.3797], ["O", "2i", 0.4544, 0.1069, 0.1773], ["O", "2i", 0.4554, 0.2731, 0.904]], "relaxed_in": "r²SCAN+U (U = 1 eV on Cr)", "starting_structure": "a calculated one from the Materials Project"}, "values": {"refractive_index_at_long_wavelengths": 1.67, "electronic_permittivity": 2.8, "refractive_index_at_589_nm": 1.69, "refractive_index_at_589_nm_by_polarisation": {"nearly perpendicular to the ac plane": 1.68, "at 32° from c": 1.69, "at 44° from a": 1.7}, "birefringence_at_long_wavelengths": 0.019, "birefringence_at_589_nm": 0.021, "abbe_number": 67, "onset_of_direct_absorption_at_1_per_μm_eV": 4.29, "onset_above_band_gap_eV": 0.03, "onset_of_direct_absorption_at_10_per_μm_eV": 6.91, "direct_absorption_at_589_nm_per_μm": 0, "efficiency_of_an_ideal_solar_cell_0.5_μm_thick_by_direct_absorption_percent": 0.0}, "ground_state": {"method": "r²SCAN+U", "program": "dft", "energy_above_hull_meV_per_atom": 30, "magnetic_order": "antiferromagnetic"}, "notes_on_the_results": {"notes": ["Every transition is moved up by 1.65 eV, which makes the least direct gap 4.29 eV, as in HSE06. The band gap in HSE06 is 4.26 eV, and without phonons nothing is absorbed between the two.", "The transition across r²SCAN+U's least direct gap, at the zone-boundary point k = (0, 0.5, 0), is weak: its Kane energy 2|p|²/m is 0.04 eV, as a mean over polarisations. No transition at that point up to 3.0 eV higher has a mean Kane energy of 1 eV.", "Some polarisation reaches 1 per μm at 4.29 eV, but from 4.56 to 5.29 eV none does, and only at 6.88 eV do they all. The first polarisation lies at 9° from a and the last at 47° from b, 67° apart. In between, the strongest absorption falls back to 0.00 per μm, at 4.67 eV.", "Up to 11 eV, the mean ε₂, smoothed, has peaks of 0.28 at 6.0 eV, 0.59 at 7.0 eV and 0.76 at 8.0 eV.", "A weaker band lies below the main absorption, and the onset at 1 per μm may be either's."]}, "run_times": {"this_property": ["HSE06 single point with band energies (26 atoms, 30 k-points, bands at 6 k-points, spin-polarised): 1.7 min on 16 vCPUs (AMD EPYC).", "r²SCAN+U single point with independent-particle optics, 2 runs (26 atoms, 140 k-points, spin-polarised): 2.5 min (1 k-point for the optics, 59 empty bands) and 18 min (91 empty bands) on 16 vCPUs (AMD EPYC).", "Together these used 6.0 vCPU-hours."]}}